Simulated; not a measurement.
{"step": "Al(CH3)I* → AlI* + CH3*", "face": "Al₃Ti(110)", "about": "Part of a network of reactions for the thermal atomic layer deposition of Al3Ti on itself. The slab was cut from the crystal at rev-vdW-DF2's lattice (a = 3.833, c = 8.610 Å), and is 8.1 Å thick, with its lowest 57% of atoms held and Al outermost. In rev-vdW-DF2 it had the lowest surface energy of 23 endings of 9 low-index faces that aren't polar, each in its smallest cell, at chemical potentials midway between those of the film's equilibria with its two neighbouring solids. In rev-vdW-DF2's tests of this slab with Cl, CO and an adatom, a finer k-mesh than the energies' moved an energy of adsorption by up to 0.03 eV (1.9%), a wider cell (where the site was the same) by 0.007 eV (0.5%), and more held layers by 0.07 eV (4.5%), where the percentages are of those energies' mean size.", "method": "Plane-wave PAW DFT in our DFT code. rev-vdW-DF2 made the structures and vibrations, from starts that learned potentials proposed, and r²SCAN+rVV10, optB88-vdW and RPBE are single points on those structures. optB88-vdW is close kin to rev-vdW-DF2, so their agreement shows little, and RPBE has no dispersion, so it binds large fragments too weakly. A star marks what is adsorbed. Each fragment is alone in its cell on a clean face, where a film that grows is crowded and rough. Energies are electronic, with no zero-point energy unless they say so. The slab is Al66Ti18, with its lowest 48 atoms held, in a cell of 1.40 nm² by 25 Å, with a dipole correction. Its k-mesh is 2×2 shifted for structures and 3×3 shifted for energies, which are extrapolated from a Gaussian smearing of 0.2 eV. Each energy had a search for lower electronic states. rev-vdW-DF2's also tested for a magnet, and the other methods have spin only where it found one. Wavenumbers are with the slab held still, so by the reduced mass the stretch of a bond to one of its atoms is too low, by up to about half where that atom is much the lighter. Reactants and products are each at their lowest found, and apart, from runs that aren't among those timed here. Atoms count as bonded within 1.22 times the sum of their covalent radii plus 0.1 Å, and hollows of different stacking aren't told apart.", "search": "The learned potential PET-MAD began 18 scans and 40 guesses with the bonds half made, and refined the lowest, which it also tried at 24 other places. Another learned potential climbed from 32 copies of the lowest tops. DFT tried 3 of the lowest paths, and a lower one may exist. Moves between sites and conformers are taken to be faster than the step. One calculator jumped between all these structures, which is the likely cause of any warning on its trajectory's energy.", "known_errors": ["Against 15 barriers of small molecules on Ru, Rh, Ir and NiAl, derived from measurements (three are those of functionals that match molecular beams, one of them RPBE), the mean absolute error was 0.41 eV (46% of the mean size) in rev-vdW-DF2, 0.50 (55%) in r²SCAN+rVV10, 0.35 (39%) in optB88-vdW and 0.16 (18%) in RPBE. On average rev-vdW-DF2 put the 7 from the gas 0.56 eV (77%) too low, the 5 splittings on the surface 0.29 eV (31%) too low and the 3 recombinations 0.28 eV (22%) too high. In rev-vdW-DF2, 29 differences between them of over 0.2 eV (0.87 on average) were 58% off, and 86% had the right sign. So rev-vdW-DF2 missed our pass mark (0.2 eV and 25%, with differences under 50% off and 85% right in sign). RPBE met it. Trends between faces are barely tested. No measured case had a halogen, a precursor or a large ligand, or was on Mo or a silicide.", "In all 26 whole reactions that were checked against tabulated enthalpies (of metal halides, carbonyls and RuO₄), all four methods put the way from the gaseous precursor to the film too far uphill, by a mean 1.6 to 1.9 eV a molecule (47% to 57% of the mean size). Their spread doesn't show this error, and how it's shared among the steps is unknown.", "A random 162 steps were searched again on PET-MAD alone, about three times as hard and from another seed. In rev-vdW-DF2 its top was over 0.1 eV lower (about 14% of a typical barrier) in 24, and that much higher in 11. Only 10 of the lower ones were converged saddles that lead to the products, and those were at most 0.5 eV lower.", "As a test of the program alone, VASP made r²SCAN+rVV10 single points on the same structures for 1099 steps of smaller fragments without spin. Its barriers differed from our DFT code's by a mean 0.004 eV (0.6% of their mean size), and by at most 0.03."], "outcome": "The top is a saddle that was converged on DFT's forces, with a negative curvature along its mode. DFT relaxations from its two sides gave the structures before and after it. Those could stop at 0.05 eV/Å, so either may be a shelf and no true minimum.", "top_above_the_reactants_eV": {"rev-vdW-DF2": 0.46, "r²SCAN+rVV10": 0.47, "optB88-vdW": 0.46, "RPBE": 0.47, "range": "0.01 eV, 2% of their mean size (0.01 eV without RPBE)"}, "reaction_energy_eV": {"rev-vdW-DF2": 0.51, "r²SCAN+rVV10": 0.56, "optB88-vdW": 0.49, "RPBE": 0.39, "range": "0.17 eV, 35% of their mean size (0.07 eV without RPBE)", "signs": "agree"}, "rates": {"about": "By transition-state theory, at kT/h over the highest in free energy of the top and the two sides, with no tunnelling, diffusion or count of equivalent paths. Where two fragments meet, a constant is per site, and is to be multiplied by both coverages. The adsorbate's atoms vibrate harmonically on a rigid slab, with imaginary modes and those under 50 cm⁻¹ raised to that, which understates the entropy of what is loosely bound.", "°C": [200, 300, 400], "forward": {"rev-vdW-DF2_zero_point_change_to_the_top_eV": -0.02, "rev-vdW-DF2_prefactor_over_the_top_at_300_°C_per_s": "1.8e+12", "log10_rate_constant_per_s": {"rev-vdW-DF2": [7.6, 8.4, 9.0], "r²SCAN+rVV10": [7.4, 8.3, 8.9], "optB88-vdW": [7.5, 8.4, 8.9], "RPBE": [7.5, 8.3, 8.9], "range": [0.2, 0.1, 0.1], "range_without_RPBE": [0.2, 0.1, 0.1]}}, "backward": {"rev-vdW-DF2_zero_point_change_to_the_top_eV": -0.01, "rev-vdW-DF2_prefactor_over_the_top_at_300_°C_per_s": "5.7e+11", "log10_rate_constant_per_s": {"rev-vdW-DF2": [12.4, 12.3, 12.2], "r²SCAN+rVV10": [12.8, 12.6, 12.5], "optB88-vdW": [12.1, 12.1, 12.0], "RPBE": [11.0, 11.2, 11.2], "range": [1.8, 1.4, 1.3], "range_without_RPBE": [0.7, 0.5, 0.5]}}}, "in_rev-vdW-DF2": {"apart": {"Al(CH3)I*": "Al to 4 Al and 1 Ti; I to 1 Al", "AlI*": "Al to 4 Al and 1 Ti", "CH3*": "C to 1 Al"}, "along_the_path": {"before": {"eV_against_the_top_on_the_structures_mesh": -0.45, "parting_Al1–C2_Å": 1.98, "bonded": "Al to 4 Al and 1 Ti; I to 1 Al"}, "top": {"eV_against_the_top_on_the_structures_mesh": 0.0, "parting_Al1–C2_Å": 2.57, "bonded": "Al to 4 Al and 1 Ti; C to 1 Al"}, "after": {"eV_against_the_top_on_the_structures_mesh": -0.05, "parting_Al1–C2_Å": 3.24, "bonded": "Al to 4 Al and 1 Ti; C to 1 Al"}}, "at_the_top": {"bonds_to_the_slab_Å": {"Al1–Ti(s)": [2.55], "Al1–Al(s)": [2.72, 2.83, 2.95, 3.0], "C2–Al(s)": [2.08]}, "own_bonds_Å": {"C2–H3": 1.11, "C2–H4": 1.1, "C2–H5": 1.1, "Al1–I6": 2.54}, "bader_charge_e": -0.87, "bader_charges_e": {"Al1": 0.59, "C2": -0.81, "H3": 0.03, "H4": 0.01, "H5": 0.0, "I6": -0.7}, "work_function_eV": {"clean": 4.3, "with_it": 4.43}, "d_band_centre_of_the_bonded_atoms_when_clean_eV": 1.23, "largest_move_of_a_slab_atom_Å": 0.26, "wavenumbers_cm-1": "83i 15 35 87 98 128 146 192 379 401 526 622 1176 1380 1393 2896 2956 2986", "structure_Å": "Al1 0.00 0.00 1.24; C2 -1.33 1.93 2.31; H3 -1.80 2.91 2.49; H4 -2.01 1.19 2.77; H5 -0.39 1.95 2.89; I6 0.82 -0.96 3.45; Ti(s) 0.05 -0.13 -1.30; Al(s) -1.34 -2.30 -0.02; Al(s) 1.44 2.05 -0.07; Al(s) 1.43 -2.31 -0.03; Al(s) -1.38 2.11 0.23"}}, "notes": ["In rev-vdW-DF2, r²SCAN+rVV10 the top lies below the reactants or the products, so the barrier is only the rise to the higher of those."], "run_times": ["a search for a fragment's poses with the learned potential PET-MAD (90 atoms): 415 s on 16 vCPUs (AMD EPYC).", "a search for a step's saddles with the learned potential PET-MAD (90 atoms): 639 s on 16 vCPUs (AMD EPYC).", "rev-vdW-DF2 search for a saddle and its ends in our DFT code, with the learned potential PET-MAD choosing the steps, 2 runs (90 atoms): 586 to 1,180 s each on 16 vCPUs (AMD EPYC, Intel Xeon).", "rev-vdW-DF2 relaxation of a slab in our DFT code (84 atoms): 22 s on 16 vCPUs (AMD EPYC).", "rev-vdW-DF2 single point on a slab in our DFT code, with a search for lower electronic states, 3 runs (84 to 90 atoms): 16 to 343 s each on 16 vCPUs (AMD EPYC, Intel Xeon).", "r²SCAN+rVV10 single point on a slab in our DFT code, with a search for lower electronic states, 2 runs (84 to 90 atoms): 87 to 278 s each on 16 vCPUs (AMD EPYC, Intel Xeon).", "optB88-vdW single point on a slab in our DFT code, with a search for lower electronic states, 2 runs (84 to 90 atoms): 23 to 114 s each on 16 vCPUs (AMD EPYC, Intel Xeon).", "RPBE single point on a slab in our DFT code, with a search for lower electronic states, 2 runs (84 to 90 atoms): 21 to 95 s each on 16 vCPUs (AMD EPYC, Intel Xeon).", "searches for saddles and their ends with a learned potential, and not DFT (90 atoms): 35 s on one shared H100.", "rev-vdW-DF2 force constants of an adsorbate by finite differences in our DFT code (90 atoms): 660 s on 16 vCPUs (Intel Xeon)."]}